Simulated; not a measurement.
{"formula": "Ag3SbSe2S2", "space_group": "C2", "property": "refractive index and optical absorption", "method": {"name": "r²SCAN+rVV10 by independent particles, moved to HSE06's gap, without excitons, local fields, phonons or spin–orbit coupling", "program": "dft", "known_error": "In our tests on 54 crystals with direct gaps over 1.2 eV, it missed the refractive index measured below the gap by 3% on average, while Abbe numbers were about a quarter too high, and absorption near the edge was often only half the measured."}, "notes": ["The onsets share the error of HSE06's gap. In our tests on 80 compounds of Cu or Ag, HSE06 missed the measured gap by 0.35 eV on average, and was usually too narrow.", "The remaining notes are on the crystal's structure and ground state.", "r²SCAN+rVV10 puts Cu's and Ag's filled d levels too high, so such a compound's gap is typically 0.6 to 1.1 eV too narrow, and can close."], "caution": "The crystal's structure or ground state is in some doubt; see the notes after the results.", "structure": {"cell": {"a": 12.658, "b": 5.694, "c": 6.146, "beta": 118.6}, "sites": [["Ag", "2a", 0, 0, 0], ["Ag", "4c", 0.2189, 0.3446, 0.2693], ["Sb", "2b", 0, 0.4442, 0.5], ["Se", "4c", 0.1434, 0.1693, 0.8355], ["S", "4c", 0.1101, 0.6725, 0.3518]], "relaxed_in": "r²SCAN+rVV10", "starting_structure": "a calculated one from the Open Quantum Materials Database"}, "values": {"refractive_index_at_long_wavelengths": 3.01, "electronic_permittivity": 9.08, "refractive_index_at_589_nm": 3.41, "refractive_index_at_589_nm_by_polarisation": {"at 49° from a": 3.26, "along b": 3.57, "at 20° from c": 3.42}, "birefringence_at_long_wavelengths": 0.24, "birefringence_at_589_nm": 0.304, "abbe_number": null, "onset_of_direct_absorption_at_1_per_μm_eV": 1.11, "onset_above_band_gap_eV": 0.04, "onset_of_direct_absorption_at_10_per_μm_eV": 1.81, "direct_absorption_at_589_nm_per_μm": 23, "efficiency_of_an_ideal_solar_cell_0.5_μm_thick_by_direct_absorption_percent": 30.6}, "ground_state": {"method": "r²SCAN+rVV10", "program": "dft", "energy_above_hull_meV_per_atom": 42, "magnetic_order": "none"}, "notes_on_the_results": {"notes": ["Every transition is moved up by 0.54 eV, which makes the least direct gap 1.07 eV, as in HSE06. That is also its band gap.", "The transition across r²SCAN+rVV10's least direct gap, at Γ, is allowed: its Kane energy 2|p|²/m is 1.7 eV, as a mean over polarisations.", "Some polarisation reaches 1 per μm at 1.07 eV, and at 1.49 eV all of them do, a spread of 0.42 eV.", "Up to 8 eV, the mean ε₂, smoothed, has peaks of 7.9 at 2.3 eV, 4.3 at 3.2 eV, 8.5 at 4.2 eV and 7.2 at 7.2 eV.", "Light of 589 nm lies above the direct gap, so the index there is the real part of a complex one, which we haven't tested and which can change fast with the wavelength. The mean index doesn't rise from 656 nm to 486, where it is 3.67 and 2.54, so it has no Abbe number.", "Sunlight (AM1.5G) offers 44.7 mA/cm² above the band gap of 1.07 eV, of which a film 500 nm thick on a mirror, with no reflection at its front, absorbs 42.5. With only the radiative loss of a perfect absorber with that gap, a film's efficiency would be 30.6%. That is as uncertain as the absorption near the edge.", "The shift exceeds the gap that it corrects, so the strength of the absorption near the edge is uncertain. Local fields, which are strong in a molecule or a molecular ion, would lower the index most along its bonds, and can halve the birefringence. If p, d or f levels of Sb form a band edge, spin–orbit coupling mixes them, which can shrink the spread between polarisations.", "The remaining notes are on the crystal's structure and ground state.", "The crystal's relaxation moved far from the starting structure."]}, "run_times": {"this_property": ["HSE06 single point with band energies (8 atoms, 75 k-points, bands at 2 k-points): 3.0 min on 16 vCPUs (Intel Xeon).", "r²SCAN+rVV10 single point with independent-particle optics, 2 runs (8 atoms, 180 k-points): 58 s (1 k-point for the optics, 13 empty bands) and 21 min (37 empty bands) on 4 vCPUs (AMD EPYC).", "Together these used 2.3 vCPU-hours."]}}